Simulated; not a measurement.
{"formula": "Cu2ZnGeS4", "space_group": "I-4", "property": "orbital make-up of the electronic states", "method": {"name": "r²SCAN, with Löwdin's projections of the states", "program": "our DFT code", "known_error": "In our tests on 61 crystals, our DFT code and VASP agreed within 0.05 eV on a centre and 1 point on a share nine times in ten, but another choice of orbitals often changes a share by 10 to 60% of itself, and typically moves a centre by 0.1 eV, or by 0.3 for an early metal's d and 0.7 for a metal's p."}, "notes": ["Our DFT code projects the states on free atoms' orbitals, made orthogonal by Löwdin's method, and our own script averages over energy, so counts and shares are approximate.", "A shell's centre is the mean energy of the middle 80% of its filled states, over all its element's atoms, and its marks are the means around their 10% and 90% points. Its count includes its share of the bonds, so a formally empty shell has one too.", "In our tests against measurement (in arXiv:1505.05245 and arXiv:2007.11150), r²SCAN put the d states of Zn and Cd 1.6 to 3.2 eV too high.", "Energies are from the valence-band top, and states are counted down to −12 eV, or −17 for Zn 3d, Ge 4s, Ge 4p and S 3p. A shell may have gaps between its marks, so its centre is a mean and needn't be a level. Weight in a distant band can pull a mark far out, and the centre too.", "The shares of the highest filled and the lowest empty state are means over any states that are degenerate with them. Those within 0.3 eV can differ, since a flatter band nearby can outweigh that state.", "The rest of the states lies in shells that aren't named, such as most elements' outer s, or in no orbital, as between the atoms. At the lowest empty state it is so large that the named shells are a poor description. Most metals' empty p shells aren't projected on, so their neighbours' counts and shares take in part of that weight.", "The remaining notes are on the crystal's structure and ground state.", "r²SCAN puts Cu's and Ag's filled d levels too high, so such a compound's gap is typically 0.6 to 1.1 eV too narrow, and can close."], "structure": {"cell": {"a": 5.307, "c": 10.524}, "sites": [["Cu", "2a", 0, 0, 0], ["Cu", "2c", 0, 0.5, 0.25], ["Zn", "2b", 0, 0, 0.5], ["Ge", "2d", 0, 0.5, 0.75], ["S", "8g", 0.2423, 0.2501, 0.8729]], "relaxed_in": "r²SCAN", "starting_structure": "a calculated one from the Materials Cloud three-dimensional crystals database, as copied in the data set Massive Atomic Diversity"}, "values": {"filled_shells": {"Cu 3d": {"electrons_per_atom": 9.8, "centre_eV": -1.88, "lower_mark_eV": -3.9, "upper_mark_eV": -0.7}, "Zn 3d": {"electrons_per_atom": 10.0, "centre_eV": -7.39, "lower_mark_eV": -7.5, "upper_mark_eV": -6.4}, "Ge 4s": {"electrons_per_atom": 1.3, "centre_eV": -10.94, "lower_mark_eV": -15.4, "upper_mark_eV": -5.7}, "Ge 4p": {"electrons_per_atom": 2.2, "centre_eV": null, "lower_mark_eV": null, "upper_mark_eV": -2.7}, "S 3p": {"electrons_per_atom": 4.8, "centre_eV": -4.24, "lower_mark_eV": -7.0, "upper_mark_eV": -1.1}}, "shares_within_0.3_eV_of_the_valence_band_top_percent": {"Cu 3d": 50, "S 3p": 45, "Ge 4p": 1, "Zn 3d": 1, "the rest": 4}, "shares_within_0.3_eV_of_the_conduction_band_bottom_percent": {"S 3p": 41, "Ge 4s": 29, "Cu 3d": 6, "the rest": 24}, "shares_of_the_highest_filled_state_percent": {"S 3p": 49, "Cu 3d": 48, "Zn 3d": 1, "Ge 4p": 1, "the rest": 2}, "shares_of_the_lowest_empty_state_percent": {"S 3p": 22, "Ge 4s": 21, "Cu 3d": 4, "the rest": 52}}, "ground_state": {"method": "r²SCAN", "program": "our DFT code", "energy_above_hull_meV_per_atom": 0, "magnetic_order": "none"}, "notes_on_the_results": {"notes": ["Part of Ge 4p lies far down, among the s bands, which pull its lower mark down to −14.2 eV, and can pull its centre too, which comes out at −7.40 eV, so neither is given as a value."]}, "run_times": {"this_property": ["Our DFT code, r²SCAN single point with density of states (8 atoms, 6×6×6 k-mesh, 12×12×12 k-mesh for the density of states): 24 s on 16 vCPUs (AMD EPYC)."]}}